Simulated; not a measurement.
{"formula": "BaPdZnSn2", "space_group": "I-4m2", "property": "Mössbauer parameters", "of": {"nucleus": "119Sn"}, "method": {"name": "r²SCAN", "program": "dft", "known_error": "In our tests its isomer shifts missed 27 measured ones by 0.12 mm/s on average, and its splittings were typically a quarter off, and too large for tin(II)."}, "notes": ["The parameters are for atoms at rest. Velocities are for the γ ray of 23.87 keV. The splitting has the sign of eQVzz, for the excited level's tabulated quadrupole moment Q of −132 mb (Stone, IAEA, INDC(NDS)-0833, 2021).", "The isomer shift is against CaSnO₃ or SnO₂, from the density at the nucleus by a straight line that is fitted to the measured shifts of 27 sites. How well it ranks similar crystals hasn't been tested.", "Spin–orbit coupling is left out, which can move the gradients at and beside Sn. In our tests it moved some heavy elements' by next to nothing, and Bi's in Bi₂Se₃ by over half."], "structure": {"cell": {"a": 4.713, "c": 11.395}, "sites": [["Ba", "2a", 0, 0, 0], ["Pd", "2c", 0, 0.5, 0.25], ["Zn", "2d", 0, 0.5, 0.75], ["Sn", "4e", 0, 0, 0.3684]], "relaxed_in": "r²SCAN", "starting_structure": "a calculated one from the Alexandria database"}, "values": {"sites": {"Sn": {"isomer_shift_mm_per_s": 1.95, "quadrupole_splitting_mm_per_s": -0.94, "Vzz_1e21_V_per_m2": 11.3, "asymmetry": 0.16, "Vzz_axis": "along c (towards a neighbouring Sn)"}}}, "ground_state": {"method": "r²SCAN", "program": "dft", "energy_above_hull_meV_per_atom": 67, "magnetic_order": "none"}, "notes_on_the_results": {"notes": ["By Löwdin's projections, Sn's valence shell holds 1.47 s and 3.06 p electrons, of which the p orbital along the axis of Vzz holds 0.89 electrons, and the two across it 1.09 each on average. These counts move charge from anions to cations, so they compare only between sites with like neighbours, and to about 0.03 electron. In our tests an imbalance of under 0.2 electron followed the gradient poorly. In a few test crystals an s electron was worth about +3.6 mm/s of shift, and a p electron −0.4."]}, "run_times": {"this_property": ["r²SCAN single point with electric field gradients, 2 runs (5 atoms): 58 s (1,600 k-points) and 60 s (3,200 k-points) on 4 vCPUs (Intel Xeon).", "r²SCAN single point (5 atoms, 864 k-points): 47 s on 4 vCPUs (Intel Xeon).", "Together these used 11 vCPU-minutes."]}}